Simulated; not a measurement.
{"formula": "YbBr2", "space_group": "Pnnm", "property": "orbital make-up of the electronic states", "method": {"name": "r²SCAN+rVV10, with Löwdin's projections of the states", "program": "our DFT code", "known_error": "In our tests on 61 crystals, our DFT code and VASP agreed within 0.05 eV on a centre and 1 point on a share nine times in ten, but another choice of orbitals often changes a share by 10 to 60% of itself, and typically moves a centre by 0.1 eV, or by 0.3 for an early metal's d and 0.7 for a metal's p."}, "notes": ["Our DFT code projects the states on free atoms' orbitals, made orthogonal by Löwdin's method, and our own script averages over energy, so counts and shares are approximate.", "A shell's centre is the mean energy of the middle 80% of its filled states, over all its element's atoms, and its marks are the means around their 10% and 90% points. Its count includes its share of the bonds, so a formally empty shell has one too.", "Energies are from the valence-band top, and states are counted down to −12 eV, or −17 for Yb 5d and Br 4p. A shell may have gaps between its marks, so its centre is a mean and needn't be a level. Weight in a distant band can pull a mark far out, and the centre too.", "The shares of the highest filled and the lowest empty state are means over any states that are degenerate with them. Those within 0.3 eV can differ, since a flatter band nearby can outweigh that state.", "The d shell of Yb is wide enough to take in part of the neighbours' states, so its weight in the filled states can be too high.", "These states are calculated without spin–orbit coupling, which would split Br 4p and Yb 4f, and could mix or swap the make-up of the band edges.", "The remaining notes are on the crystal's structure and ground state.", "r²SCAN binds trivalent Yb too weakly, by about 0.6 eV for each Yb atom beyond its usual error, and divalent YbCl₂ by 0.4, in our tests against measurement.", "r²SCAN puts ytterbium's filled 4f states too high, so the real gap may be much wider than r²SCAN's.", "With spin–orbit coupling a gap in r²SCAN+rVV10 is usually too narrow, so it needn't be nearer the real one than the gap without."], "caution": "Some of these results are doubtful; see the notes after them.", "structure": {"cell": {"a": 6.481, "b": 6.925, "c": 4.243}, "sites": [["Yb", "2a", 0, 0, 0], ["Br", "4g", 0.2519, 0.3437, 0]], "relaxed_in": "r²SCAN+rVV10", "starting_structure": "a calculated one from the Materials Project"}, "values": {"filled_shells": {"Yb 5d": {"electrons_per_atom": 1.0, "centre_eV": -5.69, "lower_mark_eV": -6.5, "upper_mark_eV": -4.5}, "Yb 4f": {"electrons_per_atom": 14.0, "centre_eV": -0.11, "lower_mark_eV": -0.2, "upper_mark_eV": -0.1}, "Br 4p": {"electrons_per_atom": 5.3, "centre_eV": -5.4, "lower_mark_eV": -6.5, "upper_mark_eV": -4.5}}, "shares_within_0.3_eV_of_the_valence_band_top_percent": {"Yb 4f": 99}, "shares_within_0.3_eV_of_the_conduction_band_bottom_percent": {"Yb 5d": 56, "Br 4p": 3, "Yb 4f": 1, "the rest": 40}, "shares_of_the_highest_filled_state_percent": {"Yb 4f": 98, "Br 4p": 2}, "shares_of_the_lowest_empty_state_percent": {"Br 4p": 1, "the rest": 99}}, "ground_state": {"method": "r²SCAN+rVV10", "program": "our DFT code", "energy_above_hull_meV_per_atom": 16, "magnetic_order": "none"}, "notes_on_the_results": {"notes": ["The rest of the states lies in shells that aren't named, such as most elements' outer s, or in no orbital, as between the atoms. At the conduction-band bottom it is so large that the named shells are a poor description. Most metals' empty p shells aren't projected on, so their neighbours' counts and shares take in part of that weight.", "The remaining notes are on the crystal's structure and ground state.", "The crystal lies 16 meV per atom above another structure of this formula, one built by analogy with a form of YbI₂, in space group P-3m1."]}, "run_times": {"this_property": ["Our DFT code, r²SCAN+rVV10 single point with density of states (6 atoms, 175 k-points, 936-point k-mesh for the density of states): 13 s on 16 vCPUs (AMD EPYC)."]}}